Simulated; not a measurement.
{"formula": "MoSeS", "space_group": "P6_3mc", "property": "infrared spectrum", "method": {"name": "r²SCAN+rVV10, from the harmonic vibrations at Γ and the Born charges, with the response to a field in r²SCAN", "program": "dft", "known_error": "In our tests of r²SCAN on 200 measured infrared and Raman lines of 41 crystals, half of the frequencies were within 1.6% and nine in ten within 7%, soft ones worst, but no intensity was compared with a measurement."}, "notes": ["By symmetry, the optical modes are 3E2, seen in Raman spectra alone; 2A1 + 2E1, seen in both Raman and infrared spectra; and 3B1, seen in neither.", "Only a few kinds of bond are examined in naming a mode's motion, so it may also stretch others.", "The lines are at their harmonic, transverse frequencies. Stability away from Γ wasn't calculated. Intensities are areas, averaged over directions and for a mole of the formula as it's written. A relative one has the largest as 100, and is null where symmetry forbids the line. Brackets give the direction of the field that is absorbed. Only the main shares of the kinetic energy are given."], "caution": "The crystal's structure or ground state is in some doubt; see the notes after the results.", "values": {"infrared_active_lines": 4, "strongest_line_cm-1": 353, "its_intensity_km_per_mol": 44.2, "total_intensity_km_per_mol": 69.4, "highest_polar_longitudinal_frequency_cm-1": 442, "lines": [{"frequency_cm-1": 28, "symmetry": "E2", "relative_intensity": null, "raman_active": true, "kinetic_energy": "Mo 46%, Se 39%, S 15%"}, {"frequency_cm-1": 50, "symmetry": "B1", "relative_intensity": null, "raman_active": false, "kinetic_energy": "Mo 47%, Se 38%"}, {"frequency_cm-1": 207, "symmetry": "E2", "relative_intensity": null, "raman_active": true, "kinetic_energy": "Se 57%, S 28%, Mo 15%", "motion": "stretches Mo–Se"}, {"frequency_cm-1": 208, "symmetry": "E1 (⊥ c)", "relative_intensity": 40, "raman_active": true, "kinetic_energy": "Se 58%, S 27%, Mo 15%", "motion": "stretches Mo–Se"}, {"frequency_cm-1": 294, "symmetry": "B1", "relative_intensity": null, "raman_active": false, "kinetic_energy": "Se 60%, Mo 20%, S 20%", "motion": "stretches Mo–Se"}, {"frequency_cm-1": 297, "symmetry": "A1 (∥ c)", "relative_intensity": 9, "raman_active": true, "kinetic_energy": "Se 61%, Mo 21%, S 18%", "motion": "stretches Mo–Se"}, {"frequency_cm-1": 353, "symmetry": "E2", "relative_intensity": null, "raman_active": true, "kinetic_energy": "S 57%, Mo 38%", "motion": "stretches Mo–S"}, {"frequency_cm-1": 353, "symmetry": "E1 (⊥ c)", "relative_intensity": 100, "raman_active": true, "kinetic_energy": "S 57%, Mo 38%", "motion": "stretches Mo–S"}, {"frequency_cm-1": 441, "symmetry": "A1 (∥ c)", "relative_intensity": 8, "raman_active": true, "kinetic_energy": "S 67%, Mo 32%", "motion": "stretches Mo–S"}, {"frequency_cm-1": 442, "symmetry": "B1", "relative_intensity": null, "raman_active": false, "kinetic_energy": "S 66%, Mo 33%", "motion": "stretches Mo–S"}]}, "structure": {"cell": {"a": 3.238, "c": 12.733}, "sites": [["Mo", "2b", "1/3", "2/3", 0], ["Se", "2b", "1/3", "2/3", 0.367], ["S", "2b", "1/3", "2/3", 0.6195]], "relaxed_in": "r²SCAN+rVV10", "starting_structure": "a calculated one from the Open Quantum Materials Database"}, "ground_state": {"method": "r²SCAN+rVV10", "program": "dft", "energy_above_hull_meV_per_atom": 6, "magnetic_order": "none"}, "notes_on_the_results": {"notes": ["The Born charges, as means over directions and each element's atoms, are −1.06 for Mo, 0.77 for Se and 0.29 for S. A line's dipole needn't follow from the mean Born charges, since their principal values run from −1.28 to −0.63 for Mo.", "The remaining notes are on the crystal's structure and ground state.", "At its size, the gap in r²SCAN+rVV10 is typically 20 to 40% too narrow, by our tests, and can be under half the real one."]}, "run_times": {"this_property": ["r²SCAN+rVV10 finite-difference Γ-point phonons with their ground state (6 atoms, 243 k-points): 18 s on 16 vCPUs (AMD EPYC).", "r²SCAN DFPT permittivity and Born charges with their ground state (6 atoms, 243 k-points, further k-points of its own for the field's response): 13 s on 4 vCPUs (AMD EPYC).", "Together these used 5.7 vCPU-minutes."]}}